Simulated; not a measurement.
{"series": "Loss of OMe from M(OMe)5 as a radical, in the gas", "what_changes": "the central atom, M", "about": "These values are gathered from the members' own records, and the series may have further members that aren't given here. A pair of members is compared in the methods that have both. The methods disagree on it if two put it in opposite orders, each by more than any stated margin, and it's otherwise too close to tell if one is within that margin. Signs are counted likewise. A percentage is null where the mean size is within the margin. Agreement between methods doesn't show that they're right.", "quantities": [{"quantity": "the reaction's enthalpy at 298 K, in kJ/mol", "methods_and_checks": ["Single points, in Gaussian bases, on PBE0-D3(BJ) structures, with shared vibrational and spin–orbit terms. CCSD(T) is in a triple-zeta basis, with MP2's correction to quadruple zeta. A member may never have been made. The check that follows covers only the members that are marked as within it. On 30 measured transition metals' bond enthalpies (nearly all to F, Cl or methyl, and none of them to Zr or Hf), ωB97M-V is off by a mean of 18 kJ/mol (4.8%), and passes the marks that were set beforehand."], "members": [{"member": "Nb(OMe)5", "ωB97M-V": 366.7, "PBE0-D3(BJ)": 354.7, "r²SCAN-D4": 370.0, "ωB97M(2)": 385.4, "CCSD(T)": 388.0}, {"member": "Ta(OMe)5", "ωB97M-V": 421.5, "PBE0-D3(BJ)": 406.6, "r²SCAN-D4": 409.7, "ωB97M(2)": 433.9, "CCSD(T)": 440.3}, {"member": "Mo(OMe)5", "note": "The methods disagree on the spin of Mo(OMe)4: the triplet is lower in PBE0-D3(BJ) and r²SCAN-D4. Every value is for the singlet.", "ωB97M-V": 288.3, "PBE0-D3(BJ)": 297.8, "r²SCAN-D4": 314.4, "ωB97M(2)": 305.0, "CCSD(T)": 310.7}, {"member": "W(OMe)5", "ωB97M-V": 304.3, "PBE0-D3(BJ)": 304.1, "r²SCAN-D4": 305.9, "ωB97M(2)": 310.5}], "agreement": {"margin": 4.0, "all methods": {"on_each_member's_sign": {"agree": 4, "disagree": 0}, "on_each_pair's_order": {"agree": 5, "disagree": 1}}, "PBE0-D3(BJ) against ωB97M-V": {"on_each_member's_sign": {"agree": 4, "disagree": 0}, "on_each_pair's_order": {"agree": 6, "disagree": 0}, "mean_difference": -4.4, "mean_absolute_difference_as_percent_of_the_mean_size": 2.7, "mean_absolute_difference_in_changes_between_members_as_percent_of_their_mean_size": 18.4}, "r²SCAN-D4 against ωB97M-V": {"on_each_member's_sign": {"agree": 4, "disagree": 0}, "on_each_pair's_order": {"agree": 5, "disagree": 1}, "mean_difference": 4.8, "mean_absolute_difference_as_percent_of_the_mean_size": 3.1, "mean_absolute_difference_in_changes_between_members_as_percent_of_their_mean_size": 25.0}, "ωB97M(2) against ωB97M-V": {"on_each_member's_sign": {"agree": 4, "disagree": 0}, "on_each_pair's_order": {"agree": 6, "disagree": 0}, "mean_difference": 13.5, "mean_absolute_difference_as_percent_of_the_mean_size": 3.9, "mean_absolute_difference_in_changes_between_members_as_percent_of_their_mean_size": 9.0}, "CCSD(T) against ωB97M-V": {"on_each_member's_sign": {"agree": 3, "disagree": 0}, "on_each_pair's_order": {"agree": 3, "disagree": 0}, "mean_difference": 20.8, "mean_absolute_difference_as_percent_of_the_mean_size": 5.8, "mean_absolute_difference_in_changes_between_members_as_percent_of_their_mean_size": 2.7}}}, {"quantity": "the length of the bond that breaks, in Å", "methods_and_checks": ["Relaxed in PBE0-D3(BJ), in the DFT code. On 33 measured gas-phase bond lengths, PBE0-D3(BJ) is off by a mean of 0.009 Å (0.5%), and passes the marks that were set beforehand."], "members": [{"member": "Nb(OMe)5", "PBE0-D3(BJ)": 1.914}, {"member": "Ta(OMe)5", "PBE0-D3(BJ)": 1.918}, {"member": "Mo(OMe)5", "PBE0-D3(BJ)": 1.929}, {"member": "W(OMe)5", "PBE0-D3(BJ)": 1.94}]}]}